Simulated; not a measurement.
{"formula": "MgFe6Ge6", "space_group": "P6/mmm", "property": "magnetic ground state among collinear orders", "method": {"name": "r²SCAN", "program": "dft", "known_error": "On metals of V to Ni other than oxides and halides in our tests, it told rightly whether a magnet has a net moment or is an antiferromagnet in 82 of 96, made strong magnets' net moments 14% too large on average, and gave moments to 13 of 22 that have no magnetic order. Its competing phases and elements may have used one too. Put on one zero, their energies agreed within 0.13 meV per atom in nine of ten, but about one magnetic run in fifty ended in another state."}, "notes": ["The moments are spins alone, and a site's is that within a sphere whose radius is about 0.4 of its atom's shortest bond.", "A label such as Ge3 counts that element's sites, in the structure's order.", "r²SCAN puts the magnetic metals Cr, Fe and Co too low in energy beside many of their compounds, so one that has been made can seem unstable, most of all where that element is among its competing phases.", "r²SCAN can give a metal moments that are too large, or that the real one lacks, and can choose the wrong order."], "caution": "Some of these results are doubtful; see the notes after them.", "structure": {"cell": {"a": 5.065, "c": 8.099}, "sites": [["Mg", "1a", 0, 0, 0], ["Fe", "6i", 0.5, 0, 0.2489], ["Ge", "2c", "1/3", "2/3", 0], ["Ge", "2d", "1/3", "2/3", 0.5], ["Ge", "2e", 0, 0, 0.3407]], "relaxed_in": "r²SCAN", "starting_structure": "a measured one from the Crystallography Open Database"}, "values": {"magnetic_order": "antiferromagnetic", "kind_of_order_is_decided_in_this_method": true, "net_moment_μB_per_formula_unit": 0.0, "site_moments_μB": {"Fe": [2.49, -2.49], "Ge3": [0.04, -0.04]}, "list_of_orders": [{"order": "the ground state's order (spins opposed in none of the Fe–Fe pairs at 2.52 Å, all at 4.07 Å and all at 4.10 Å)", "energy_meV_per_magnetic_atom": -34}, {"order": "spins opposed in none of the Fe–Fe pairs at 2.52 Å, all at 4.07 Å and none at 4.10 Å", "energy_meV_per_magnetic_atom": -7.9}, {"order": "parallel spins", "energy_meV_per_magnetic_atom": 0}, {"order": "spins opposed in none of the Fe–Fe pairs at 2.52 Å, none at 4.07 Å and all at 4.10 Å", "energy_meV_per_magnetic_atom": 12.1}]}, "ground_state": {"method": "r²SCAN", "program": "dft", "energy_above_hull_meV_per_atom": 25}, "notes_on_the_results": {"notes": ["By their coarse meshes of k-points, the list's energies can be several meV off.", "Spins are parallel out to 2.53 Å, and opposed in all of the Fe–Fe pairs at 4.03 Å and in all at 4.07 Å. The spins form alternating (001) layers, 4.1 Å apart.", "This is the lowest state found from 14 collinear starts. The list's distances and energies, per Fe, are from rougher runs with fewer k-points, on the structure relaxed from parallel spins. With the two compared states relaxed and with the full k-points, this state lies 32 meV per Fe below parallel spins. The list leaves out further states, from +105 up."]}}